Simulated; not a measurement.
{"formula": "Ra3NpO6", "space_group": "C2/m", "property": "relaxed structure and formation energy", "method": {"name": "r²SCAN", "program": "dft", "known_error": "On compounds of Pa to Cm in our tests, with or without rVV10, it missed over 50 measured formation enthalpies by 0.07 to 0.08 eV per atom and 147 volumes by 2.2% on average."}, "notes": ["DFT took every step of the relaxation. No distortion of lower symmetry was looked for, except any that an order of spins or orbitals brings, so the crystal may be unstable against one.", "The values with spin–orbit coupling rest on a further run, with no atom moved and the spins started along c. All the others leave it out. With Pa to Cm we haven't tested the coupling's effect on the formation energy against measurement, and it can differ much between functionals and between programs.", "The hull is built from a list of measured and predicted phases of these elements, in the same method. Most of those were relaxed by a learned potential and then loosely by DFT, which in a few left the potential's cell as it was.", "In our tests the cohesive energies of Th to Cm missed by up to 1 eV per atom.", "A label such as Ra1 counts that element's sites, in the structure's order.", "The formation energy is relative to bcc Ra, α-Np and O₂ molecules.", "Our list of phases has no other structure of this formula, so none was compared.", "Nearly all the compounds of Ra from which the hull is built are copies of like elements' compounds, so a missing competing phase is likelier than usual.", "A partly filled 5f shell has several states in r²SCAN, and a calculation can end in one that is up to 0.1 eV per atom above the lowest, with another gap and another ranking of the magnetic orders.", "The moments on neptunium are the spins alone, without the orbital moment, which opposes the spin and is usually as large or larger. The real moments on neptunium, and their order, may be quite different, or they may vanish.", "Radium and neptunium have no stable isotopes, so this crystal is radioactive.", "Its gap is called direct or indirect in the zone of the magnetic cell, which is twice as large as the crystal's primitive cell and folds its bands. r²SCAN puts the filled 5f levels of neptunium too high and the empty ones too low, so the real gap may be much wider than r²SCAN's, as it was by 1.5 to 2 eV in our tests of three dioxides.", "With spin–orbit coupling a gap in r²SCAN is usually too narrow, so it needn't be nearer the real one than the gap without.", "r²SCAN can choose the wrong magnetic order, or give one to a crystal that really has none."], "values": {"formation_energy_eV_per_atom": -3.076, "energy_above_hull_meV_per_atom": 0, "cohesive_energy_eV_per_atom": 5.66, "band_gap_eV": 2.29, "gap_is_direct": true, "least_direct_gap_eV": 2.29, "density_g_per_cm3": 8.59, "volume_Å3_per_atom": 19.55, "magnetic_order": "antiferromagnetic", "kind_of_order_is_decided_in_this_method": true, "net_moment_μB_per_formula_unit": 0.0, "formation_energy_with_spin_orbit_eV_per_atom": -3.106, "band_gap_with_spin_orbit_eV": 1.93, "dimensions_of_bonding": 3, "is_polar": false, "nearest_neighbours_Å": {"Np–O": 2.07, "Ra–O": 2.68}, "neighbours": {"Ra1": "6 O (4 at 2.68 and 2 at 2.74 Å) [RaO₆ octahedron, angles 82 to 98°]", "Ra2": "7 O (3 at 2.78, 2 at 2.86 and 2 at 3.32 Å) [2 more O at 3.61 Å]", "Np": "6 O (2 at 2.07 and 4 at 2.08 Å) [NpO₆ octahedron]", "O1": "1 Np at 2.07 Å and 4 Ra (1 at 2.74, 1 at 2.78 and 2 at 3.32 Å)", "O2": "1 Np at 2.08 Å and 3 Ra (1 at 2.68, 1 at 2.78 and 1 at 2.86 Å)"}, "shortest_distances_of_other_pairs_Å": {"Ra–Np": 3.88, "Ra–Ra": 3.98}, "lowest_mixture_of_other_formulas": [{"formula": "Ra2NpO5", "space_group": "C2/c", "share_of_atoms": 0.8, "formation_energy_eV_per_atom": -3.155, "structure_is_by_analogy": true}, {"formula": "RaO", "space_group": "Fm-3m", "share_of_atoms": 0.2, "formation_energy_eV_per_atom": -2.527, "structure_is_by_analogy": true}], "energy_above_that_mixture_meV_per_atom": -46}, "structure": {"cell": {"a": 11.095, "b": 6.419, "c": 6.614, "beta": 123.89}, "sites": [["Ra", "2a", 0, 0, 0], ["Ra", "4i", 0.2448, 0, 0.7281], ["Np", "2d", 0, 0.5, 0.5], ["O", "4i", 0.2914, 0, 0.1877], ["O", "8j", 0.0634, 0.2736, 0.3518]], "relaxed_in": "r²SCAN", "before_relaxation": {"source": "a guess, made by putting other elements into another crystal's structure, with its cell estimated from like compounds, by learned potentials and a fit to DFT's volumes", "space_group": "C2/m", "cell": {"a": 10.854, "b": 6.47, "c": 6.637, "beta": 123.53}, "sites": [["Ra", "2a", 0, 0, 0], ["Ra", "4i", 0.2461, 0, 0.7262], ["Np", "2d", 0, 0.5, 0.5], ["O", "4i", 0.2885, 0, 0.1769], ["O", "8j", 0.067, 0.2717, 0.351]]}}, "notes_on_the_results": {"notes": ["The lowest orders that were compared lie within 1 meV per magnetic atom of each other, so in this method the crystal would order only below about 10 K, if at all, unless other pairs of spins couple more strongly.", "Through its 6 O, Ra1 shares edges with 6 Ra, and corners with 2 Ra (Ra–O–Ra 93°) and 6 Np. Through its 7 O, Ra2 shares edges with 7 Ra and 3 Np, and corners with 3 Ra and 1 Np. Through its 6 O, Np shares edges with 6 Ra, and corners with 8 Ra.", "The relaxed crystal is itself among the listed phases, one built by analogy with a form of Ba₃NpO₆."]}, "run_times": {"relaxation_and_ground_state": ["r²SCAN single point, 8 runs: from 5 s (10 atoms, 48 k-points, light settings) to 35 s (20 atoms, 24 k-points, spin-polarised, light settings) on 4 vCPUs, summing to 2.2 min.", "r²SCAN single point, 11 runs (spin-polarised): from 14 s (20 atoms, 24 k-points, light settings) to 45 s (20 atoms, 108 k-points) on 16 vCPUs (Intel Xeon), summing to 4.8 min.", "r²SCAN relaxation (10 atoms, 48 k-points, spin-polarised, 6 steps): 59 s on 16 vCPUs (Intel Xeon).", "r²SCAN single point with band energies, 4 runs (20 atoms, spin-polarised): from 23 s (18 k-points, bands at 13 k-points) to 1.8 min (108 k-points, bands at 79 k-points) on 16 vCPUs (Intel Xeon), summing to 3.9 min.", "r²SCAN+SOC single point with band energies, 2 runs (20 atoms, 18 k-points): 3.4 min (bands at 13 k-points) and 19 min (with a search for the band edges over many further k-points) on 16 vCPUs (Intel Xeon).", "Together these used 8.7 vCPU-hours."]}}